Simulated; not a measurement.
{"formula": "ZnS", "space_group": "R3m", "property": "point defect", "of": {"defect": "Fe on Zn's site", "site": ["Zn", "3a", 0, 0, 0.2667]}, "method": {"name": "HSE06 supercell at one k-point, with the atoms held where r²SCAN left them after a search in PBEsol, and corrected for its size", "program": "VASP 6.6.1, with our DFT code for the band gap and the permittivities, and pydefect 0.10.1 for the correction", "known_error": "Twelve levels of V to Ni in five semiconductors, none an oxide or halide, lay 0.2 eV too near the valence band on average and up to 0.75."}, "notes": ["Where Fe has a partly filled d or f shell, its levels are less sure, since its structures and spins are r²SCAN's, and a hybrid too can misplace such a shell.", "An electron that might trap itself beside it wasn't sought. Only the nearest neighbours are listed, so longer bonds may be left out.", "The remaining notes are on the crystal's structure and ground state.", "The gap in r²SCAN is typically 20 to 30% too narrow, by our tests."], "caution": "Some of these results are doubtful; see the notes after them.", "structure": {"cell": {"a": 3.807, "c": 46.802}, "sites": [["Zn", "3a", 0, 0, 0], ["Zn", "3a", 0, 0, 0.1334], ["Zn", "3a", 0, 0, 0.2667], ["Zn", "3a", 0, 0, 0.4001], ["Zn", "3a", 0, 0, 0.5335], ["S", "3a", 0, 0, 0.0499], ["S", "3a", 0, 0, 0.1833], ["S", "3a", 0, 0, 0.3166], ["S", "3a", 0, 0, 0.45], ["S", "3a", 0, 0, 0.5834]], "relaxed_in": "r²SCAN", "starting_structure": "a measured one from the Crystallography Open Database"}, "values": {"host_band_gap_eV": 3.42, "stable_charges": [1, 0, -1], "transition_levels": [{"charges": "+1/0", "above_valence_band_eV": 0.6, "below_conduction_band_eV": 2.82}, {"charges": "0/-1", "above_valence_band_eV": 3.25, "below_conduction_band_eV": 0.18}]}, "measured": ["Measured on ZnS (phase not stated): defect level above the valence band 1.75 eV (for Fe, single donor (0/+)).", "Measured on ZnS (phase not stated): defect level above the valence band 2.01 eV (for Fe, donor (0/+), substitutional on cation site)."], "ground_state": {"method": "r²SCAN", "program": "our DFT code", "energy_above_hull_meV_per_atom": 0, "magnetic_order": "none"}, "notes_on_the_results": {"notes": ["Charges from +2 to −2 were calculated, in a supercell of 70 atoms whose images lie 10.1 Å apart. There, at one k-point, VASP relaxed 25 defect structures with PBEsol, and then, with r²SCAN, the best at each charge that the defect held. A relaxation stops, often at its first step in the second functional, once it is predicted to gain under 4 meV more in the first or 8 meV in the second, and that gain is counted. One that runs out of steps may have up to 50 meV left. The size correction (after Kumagai and Oba) uses a static permittivity of 8.3 to 8.7 by axis. Of three sites it is on the one that is lowest at a charge of 0, by 0.03 and 0.05 eV in PBEsol. Its other charges were started only there, and on another site its levels may differ. Of the five sites that Zn has, only three were calculated.", "VASP then ran HSE06 on three of the defect's structures and on the perfect cell, with the atoms held. Those are the states that were stable in r²SCAN or might become so, and the hybrid hasn't tested any other charge. The valence-band top is the perfect cell's highest level, moved by r²SCAN's step from its k-point to the true top, and the gap of 3.4 eV is HSE06's by our DFT code.", "As the Fermi level rises through the gap, the defect's charge goes from +1 to 0, then −1. (+1/0) lies 0.60 eV above the valence-band top and 2.82 eV below the conduction-band bottom. (0/−1) lies 3.25 eV above the valence-band top and 0.18 eV below the conduction-band bottom.", "Counting from the valence-band top, the study from r²SCAN's energies, in the same gap, has (+1/0) at 1.07 eV; (0/−1) at 2.89 eV.", "At a charge of 0, with four unpaired electrons and 96% of the atoms' spin on one Fe, it has 4 S at 2.35 Å, where Zn had 4 S at 2.33 Å. At a charge of −1, with three unpaired electrons and 99% of the atoms' spin on one Fe, it has 4 S at 2.32 Å, where Zn had 4 S at 2.33 Å. At a charge of +1, with five unpaired electrons and 86% of the atoms' spin on one Fe, it has 4 S at 2.30 Å, where Zn had 4 S at 2.33 Å.", "HSE06 often makes so wide a gap too narrow, by a few tenths of an eV or, in the widest, by over 2 eV, so levels may lie further from one edge or both than is given, and one just inside the true gap may be missed.", "Another form of this crystal is 2 meV per atom lower, so this one may be unstable to a distortion that this supercell can't hold."]}, "run_times": {"this_property": ["Our DFT code, r²SCAN single point (10 atoms, 64 k-points): 6 s on 4 vCPUs (Intel Xeon).", "Our DFT code, HSE06 single point (10 atoms, 64 k-points): 31 s on 16 vCPUs (Intel Xeon).", "Our DFT code, r²SCAN single point with band energies (10 atoms, 121 k-points, bands at 4 k-points): 17 s on 4 vCPUs (Intel Xeon).", "Our DFT code, r²SCAN DFPT Γ-point phonons, permittivity and Born charges with their ground state (10 atoms, 100 k-points, 240-point k-mesh for the field's response in a reduced basis): 8.2 min on 16 vCPUs (Intel Xeon).", "pydefect, finite-size charge corrections, 27 runs: 2 to 3 s each on 4 vCPUs (AMD EPYC), summing to 57 s.", "Its runs, timed or not, include those on the perfect crystal, and the semilocal search for the defect's structures."]}}